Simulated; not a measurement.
{"title": "HF breaking the last Ge–Ge back bond of (*Ge)GeF₃, on Ge(110), with one F on each top Ge atom (after 2 F₂)", "sort": "cleavage of the last back bond", "process": "chemical etching, by neutral molecules or atoms in a vacuum, with no ions, light or solvent", "equation": "(*Ge)GeF₃ + HF(g) → *GeH + GeF₄(g)", "notation": "A star marks an atom that is bound to the rest of the solid, a dot a dangling bond, and (g) one molecule or atom in the gas.", "surface": "Ge(110), with one F on each top Ge atom. It was made from the H-ended face, with F in place of each H. The surface had already been through (*Ge)(*GeF)₂GeF + F₂(g) → (*Ge)(*GeF)GeF₂ + *GeF₂. Then came (*Ge)(*GeF)GeF₂ + F₂(g) → (*Ge)GeF₃ + *GeF₂. Each earlier step gave the lowest such product that a search found, whatever its barrier.", "molecules": ["HF, hydrogen fluoride"], "series": [{"series": "A molecule breaks one of a surface atom's bonds (the proton's relay: none; the surface: Ge(110), with one F on each top Ge atom; the site: 1; the bond: to *Ge (a back bond); the atom's end groups: F₃; the atom's bonds to the solid: 1; the earlier steps: 2 × F₂)", "what_changes": "the etchant", "here": "HF"}, {"series": "A molecule breaks one of a surface atom's bonds (the etchant: HF; the proton's relay: none; the atom's end groups: F₃; the atom's bonds to the solid: 1; the earlier steps: 2 × F₂; the kind of bond: one to the solid)", "what_changes": "the surface and its site", "here": "Ge(110), with one F on each top Ge atom; site 1; (*Ge)GeF₃; bond to *Ge (a back bond)"}, {"series": "A molecule breaks one of a surface atom's bonds (the etchant: HF; the proton's relay: none; the surface: Ge(110), with one F on each top Ge atom; the site: 1; the atom's end groups at first: F; the kind of bond: one to the solid; the earlier steps' gas: F₂)", "what_changes": "the number of earlier steps on that atom, and where an atom has unlike bonds the one that breaks", "here": "2, (*Ge)GeF₃, bond to *Ge (a back bond)"}], "method": {"slab": "The slab was cut from the bulk crystal, with 5 atomic layers and an H-capped back. The lowest layer and its H are held. For this record DFT relaxed all but the 24 held atoms of the slab's 88 (Ge₆₀H₁₂F₁₆), in a periodic cell of 12.00 by 11.31 Å at 90° (1.36 nm²) that is 25 Å high. The cell's sides and the held atoms' places were set beforehand, with our DFT code, another plane-wave PAW code.", "dft": "Plane-wave PAW DFT in VASP 6.6.1, with a cutoff of 500 eV, a 2×2 mesh of k-points shifted from Γ by 0.5 and 0.5 of a step, Gaussian smearing of 0.01 eV and a dipole correction. Each gas is one molecule in a box, at the same cutoff. The PAW datasets are VASP's F_GW_new, Ge_GW, Ge_d and H_GW, whose projectors are applied in real space on slabs. Of an element's two, the one with the d shell as valence is for its atoms in the bonds that the search named, those that leave, those bound to N, O or F before the step, and a gas's. Structures were converged on r²SCAN+rVV10's own forces, to 0.045 eV/Å unless a doubt says otherwise, by our optimiser, in which a learned potential only chooses the next point. A few later relaxations took BFGS steps instead. Each energy is then a single point from a fresh start, with its total moment held at a whole number. Where a closed shell on a slab had orbitals that polarise easily, or a narrow gap, a start with opposed moments was tried too, and a triplet if that won, if the gap was narrow or, in r²SCAN+rVV10, if one atom had filled and empty levels close together. A molecule with a small gap was tried at other total moments. Other methods began from r²SCAN+rVV10's moments, and on a slab kept an open shell's total. The lowest state is given, and that search can miss a lower one. The values in HSE06-D3(BJ), rev-vdW-DF2 and RPBE are such single points on r²SCAN+rVV10's structures, and not those methods' own minima or saddles. RPBE has no dispersion term, so can put a state that dispersion binds, as it does a large adsorbed molecule, far too high. Short launches in RPBE start each run, seed its spins, and print the charges of r²SCAN+rVV10's orbitals, which they then hold still. Their energies and forces, of which VASP can warn, aren't used. HSE06's exact exchange is on VASP's coarser grid (PRECFOCK = Fast), which by an estimate puts about 1% of such cases off by 0.02 to 0.05 eV, or over 10% of a small value.", "search": "Paths were searched with the potential PET-MAD (PET-MAD-S 1.6, learned from r²SCAN without spin), with D3(BJ) added. From 1 choice of reacting atoms it relaxed 109 poses with the bonds half made, tried to climb from 15 of them to saddles, and drove the bonds from 10 other starts, and found 15 paths, repeats included. One of the lowest paths was then tried in DFT. Each saddle has a negative curvature in DFT, and was followed down on both sides. A lower path, or another reaction altogether, may exist. Any barrier between the gas and the path's start wasn't searched for in DFT. Beside those counts, a second search from 29 new starts, with another learned potential, offered DFT no further path. The lowest product was also sought by a second search, from new starts. ", "zero_point_terms": "They are harmonic, from the vibrations of 12 atoms at and around the reacting bonds, with all the others held. DFT's are from central differences of 0.03 Å, which soften the turning of an X–H, so that a free H₂'s or HF's reads up to about 200i cm⁻¹. "}, "known_errors": ["Where 17 saddles from the same search were set against experiments, mostly for small molecules on silicon and metals, r²SCAN+rVV10's energy from the gas was off by 0.38 eV on average (70% of their mean size), and too low in 16. Against seven measured activation energies of eliminations from silanes, halodisilanes and germanes in the gas, r²SCAN+rVV10 with zero-point terms was off by 0.18 eV on average (8%), and missed our mark on the changes between like reactions (0.28 eV off, or about 100% of their mean size). On those molecules ωB97M-V (7%) and CCSD(T) (5%) met our marks. The highest step of one atom's removal didn't predict the measured activation energies of eight whole etches of Si and SiO₂, and missed our mark. Three of those, all by halogens or their atoms, had a stage for which no path to a stable product was found, and the other five were off by 0.8 eV on average (about 80%). These checks, and any counts of repeated searches, are from calculations in our DFT code, another code. The quickest 26 of 28 steps that were searched afresh in both codes had the same sort of outcome, though in one a search found only a part of the path. Their r²SCAN+rVV10 barriers and other energies differed by a mean 0.018 eV (under 2%), and by at most 0.05 eV but for two reaction energies (0.13 and 0.28 eV), whose searches probably found different products. The other 2 weren't compared.", "In a random 44 steps with a whole barrier, a harder search from another seed moved that by a mean 0.04 eV (3%), and lowered no highest saddle by over 0.05 eV, but in two it found only a barrier 0.3 or 0.5 eV (5 or 48%) higher. Of eight with a partial or stray path, it lowered one by 1.05 eV (75% of those barriers' mean). Of 11 with no barrier, it gave a saddle in one. ", "Energies are electronic ones, extrapolated to no smearing, with no zero-point, thermal or entropy terms and no spin–orbit coupling. They hold for this slab and coverage, and the slab's size wasn't varied for this case.", "A surface that earlier steps prepared may not be in its lowest form. ", "The earlier steps leave the group in a pit, where its neighbours' new atoms can press on it, and its leaving relieves that strain. "], "doubts": ["Some of these results are doubtful; see the notes after them."], "reacting_bonds": {"mechanism_searched": "The reacting Ge atom gains F, and the Ge atom from which it parts gains H.", "site_and_mechanism": "directly", "bonds_to_form": ["Ge49–F89", "Ge45–H90"], "bonds_to_break": ["F89–H90", "Ge49–Ge45"]}, "outcome": "Two saddles were found on the path. On the way other bonds change, and later change back (in intermediate 1, Ge53–F87 and F82–H90 formed; in intermediate 2, Ge49–F88 formed). A proton is held on the way by the surface's own F, so the surface helps this path as a base or a relay would. The acid gives its proton to the F on a neighbouring Ge as the bond parts, and the HF so formed delivers it at the highest saddle, once the GeF₄ is whole. DFT also converged a lower saddle on the way (+0.58 eV in r²SCAN+rVV10), which leads to another reaction: the GeF₄ forms with a neighbour's F instead, and the acid stays whole. ", "values": [{"quantity": "barrier", "definition": "The energy of saddle 2 less that of the path's start. It's the path's largest rise from a minimum to a later saddle. Each method takes its own largest such value, among the sound states that it calculated, so in RPBE it's from the path's start to saddle 1.", "eV": {"r²SCAN+rVV10": 1.16, "HSE06-D3(BJ)": 1.06, "rev-vdW-DF2": 0.73, "RPBE": 0.76}, "agreement": "The slab's 3 methods with dispersion span 0.43 eV, or 37% of r²SCAN+rVV10's value.", "zero_point_term_to_add_eV": {"r²SCAN+rVV10": -0.12}}, {"quantity": "saddle's energy from the gas", "definition": "The energy of saddle 2 less that of the reactants apart. It's negative where the saddle lies below the gas's level. Each method takes its own largest such value, among the sound states that it calculated, so in RPBE it's from the reactants apart to saddle 1.", "eV": {"r²SCAN+rVV10": 0.89, "HSE06-D3(BJ)": 0.88, "rev-vdW-DF2": 0.53, "RPBE": 0.78}, "agreement": "The slab's 3 methods with dispersion agree on the sign, and span 0.36 eV, or 40% of r²SCAN+rVV10's value. RPBE, without dispersion, has the same sign as r²SCAN+rVV10.", "zero_point_term_to_add_eV": {"r²SCAN+rVV10": -0.07}}, {"quantity": "reverse barrier", "definition": "The energy of saddle 2 less that of the path's end. It's the largest such rise on the way back from the path's end. Each method takes its own largest such value, among the sound states that it calculated, so in RPBE it's from the path's end to saddle 1.", "eV": {"r²SCAN+rVV10": 1.43, "HSE06-D3(BJ)": 1.5, "rev-vdW-DF2": 1.12, "RPBE": 1.94}, "agreement": "The slab's 3 methods with dispersion span 0.38 eV, or 27% of r²SCAN+rVV10's value.", "zero_point_term_to_add_eV": {"r²SCAN+rVV10": -0.08}}, {"quantity": "largest rise", "definition": "Each method's own largest rise from one state to a later one, between the reactants and the products, among the states that it calculated. In r²SCAN+rVV10 it's from the path's start to saddle 2.", "eV": {"r²SCAN+rVV10": 1.16, "HSE06-D3(BJ)": 1.06, "rev-vdW-DF2": 0.73, "RPBE": 0.78}, "agreement": "The slab's 3 methods with dispersion span 0.43 eV, or 37% of r²SCAN+rVV10's value.", "zero_point_term_to_add_eV": {"r²SCAN+rVV10": -0.12}}, {"quantity": "adsorption energy", "definition": "The energy of the path's start less that of the reactants apart. It's negative where the gas binds, before it reacts. Only places near the reacting sites were searched.", "eV": {"r²SCAN+rVV10": -0.26, "HSE06-D3(BJ)": -0.18, "rev-vdW-DF2": -0.2, "RPBE": 0.02}, "agreement": "The slab's 3 methods with dispersion agree on the sign, and span 0.08 eV, or 31% of r²SCAN+rVV10's value.", "zero_point_term_to_add_eV": {"r²SCAN+rVV10": 0.05}}, {"quantity": "reaction energy", "definition": "The energy of the products apart less that of the reactants apart. It's negative where the step releases energy. The surface after was relaxed from this path's end, and may not be in its lowest form.", "eV": {"r²SCAN+rVV10": -0.04, "HSE06-D3(BJ)": -0.26, "rev-vdW-DF2": -0.26, "RPBE": -1.47}, "agreement": "The slab's 3 methods with dispersion agree on the sign, and span 0.22 eV. RPBE, without dispersion, has the same sign as r²SCAN+rVV10.", "zero_point_term_to_add_eV": {"r²SCAN+rVV10": -0.02}}, {"quantity": "reaction energy before anything leaves", "definition": "The energy of the path's end less that of the reactants apart.", "eV": {"r²SCAN+rVV10": -0.54, "HSE06-D3(BJ)": -0.62, "rev-vdW-DF2": -0.59, "RPBE": -1.16}, "agreement": "The slab's 3 methods with dispersion agree on the sign, and span 0.08 eV, or 15% of r²SCAN+rVV10's value. RPBE, without dispersion, has the same sign as r²SCAN+rVV10.", "zero_point_term_to_add_eV": {"r²SCAN+rVV10": 0.01}}, {"quantity": "desorption energy of what leaves", "definition": "The energy of the products apart less that of the path's end. It includes the surface's relaxation afterwards, and no barrier to it was searched for.", "eV": {"r²SCAN+rVV10": 0.5, "HSE06-D3(BJ)": 0.36, "rev-vdW-DF2": 0.33, "RPBE": -0.31}, "agreement": "The slab's 3 methods with dispersion agree on the sign, and span 0.17 eV, or 34% of r²SCAN+rVV10's value. RPBE, without dispersion, has the opposite sign to r²SCAN+rVV10.", "zero_point_term_to_add_eV": {"r²SCAN+rVV10": -0.03}}], "rate_constants": {"about": "log₁₀ of rates in s⁻¹ over one saddle at one site, by harmonic transition-state theory. Each takes its method's energies, and r²SCAN+rVV10's quantum vibrations of the atoms that the zero-point terms cover, with those under 50 cm⁻¹ raised to that. The spread is that of the methods with dispersion. It isn't the whole error, since tunnelling, other paths, anharmonic motion and the other atoms' entropy are left out. None is given where a barrier is too low for the theory, or from a molecule that the method binds by under 3kT. They haven't been checked against measurements, and aren't rates of growth or etching.", "tables": [{"of": "From the gas over saddle 2. It's for a free site and an ideal gas at 1 Torr, and holds while adsorbed molecules mostly desorb again. None is given where they would mostly fill the site. In RPBE another of the path's rises is larger, so there the step can be slower than this.", "rates": [{"celsius": 25, "log10_per_second": {"r²SCAN+rVV10": -9.9, "HSE06-D3(BJ)": -9.6, "rev-vdW-DF2": -3.7, "RPBE": null}, "spread_in_decades": 6.2}, {"celsius": 250, "log10_per_second": {"r²SCAN+rVV10": -3.9, "HSE06-D3(BJ)": -3.8, "rev-vdW-DF2": -0.4, "RPBE": 4.7}, "spread_in_decades": 3.5}, {"celsius": 600, "log10_per_second": {"r²SCAN+rVV10": -0.7, "HSE06-D3(BJ)": -0.6, "rev-vdW-DF2": 1.4, "RPBE": 4.5}, "spread_in_decades": 2.1}]}, {"of": "From the path's start over saddle 2. The molecule can desorb instead, so this doesn't rank gases by how readily they react.", "rates": [{"celsius": 25, "log10_per_second": {"r²SCAN+rVV10": -4.8, "HSE06-D3(BJ)": -3.2, "rev-vdW-DF2": 2.4, "RPBE": null}, "spread_in_decades": 7.2}, {"celsius": 250, "log10_per_second": {"r²SCAN+rVV10": 2.7, "HSE06-D3(BJ)": null, "rev-vdW-DF2": 6.8, "RPBE": null}}]}, {"of": "Backwards from the path's end over saddle 2. The molecule can desorb instead, so this doesn't rank gases by how readily they react.", "rates": [{"celsius": 25, "log10_per_second": {"r²SCAN+rVV10": -10.3, "HSE06-D3(BJ)": -11.4, "rev-vdW-DF2": -5.0, "RPBE": null}, "spread_in_decades": 6.4}, {"celsius": 250, "log10_per_second": {"r²SCAN+rVV10": -0.4, "HSE06-D3(BJ)": -1.0, "rev-vdW-DF2": 2.7, "RPBE": null}, "spread_in_decades": 3.7}, {"celsius": 600, "log10_per_second": {"r²SCAN+rVV10": 4.9, "HSE06-D3(BJ)": 4.6, "rev-vdW-DF2": 6.8, "RPBE": null}, "spread_in_decades": 2.2}]}]}, "notes": ["Where two minima follow each other on the path, the saddle between them wasn't located. They can differ in conformation or in bonding.", "No saddle was located between intermediate 1 and intermediate 2. But a chain of 55 DFT points joins them, in steps of at most 0.45 Å for an atom and 0.15 Å for a bond, and in r²SCAN+rVV10 its top lies at +0.74 eV, against +0.89 eV for saddle 2.", "A separate search over sites and conformers found no product of this equation alone that lies more than 0.05 eV below this path's."], "states": {"about": "All of these are r²SCAN+rVV10's, unless a key names another method. An atom's number is its place in the cell, and a bonded neighbour is any atom within about 1.3 times the sum of the covalent radii, which at a saddle can be a mere contact. Energies count from the surface before the step, with any arriving gas far away. An imaginary wavenumber is from DFT's curvature along a direction that the optimiser's model gave, so its size is roughly a lower limit. Stiff vibrations are the harmonic ones above 1300 cm⁻¹, of the atoms around the reacting bonds alone. A slab's gap and edges are those of the whole thin slab at its k-points, surface states and underside included, so they aren't the material's own. Those points omit Γ, so they can overstate even the slab's gap, and serve only to compare states. Where a molecule has no bound empty level, its LUMO is a state of its box. The dipole is the whole cell's, and is positive where its positive end is on top. Bader's charges are left out where their basins were doubtful, and on a slab with covalent bonds between like atoms, where their signs can mislead. Hirshfeld's are on another scale, and are usually several times smaller. ", "in_order": [{"state": "the surface before the step", "is": "a minimum", "lengths_Å": {"Ge49–Ge45": 2.42}, "bonded_neighbours_Å": {"Ge45": "Ge49 2.42, Ge37 2.43, Ge39 2.45, Ge28 2.47", "Ge49": "F73 1.73, F85 1.73, F87 1.76, F86 2.30, Ge45 2.42"}, "hirshfeld_charges_e": {"Ge45": 0.01, "Ge49": 0.48}, "gap_eV": {"r²SCAN+rVV10": 1.99, "HSE06-D3(BJ)": 2.37}, "band_edges_from_the_vacuum_eV": {"r²SCAN+rVV10": {"highest_filled": -7.7, "lowest_empty": -5.7}, "HSE06-D3(BJ)": {"highest_filled": -7.99, "lowest_empty": -5.62}}, "dipole_e_Å": -2.07}, {"state": "the arriving gas", "is": "a molecule of HF", "lengths_Å": {"F89–H90": 0.92}, "stiff_vibrations_per_cm": [4055], "bonded_neighbours_Å": {"F89": "H90 0.92", "H90": "F89 0.92"}, "hirshfeld_charges_e": {"F89": -0.22, "H90": 0.22}, "homo_lumo_gap_eV": {"r²SCAN+rVV10": 9.72, "HSE06-D3(BJ)": 10.73}}, {"state": "the path's start", "is": "a minimum", "energy_eV": -0.26, "lengths_Å": {"Ge49–F89": 3.11, "Ge45–H90": 5.16, "F89–H90": 0.93, "Ge49–Ge45": 2.42}, "stiff_vibrations_per_cm": [3858], "bonded_neighbours_Å": {"Ge45": "Ge49 2.42, Ge37 2.42, Ge39 2.46, Ge28 2.47", "Ge49": "F73 1.72, F85 1.74, F87 1.76, F86 2.33, Ge45 2.42", "F89": "H90 0.93", "H90": "F89 0.93"}, "hirshfeld_charges_e": {"Ge45": 0.01, "Ge49": 0.48, "F89": -0.21, "H90": 0.15}, "gap_eV": {"r²SCAN+rVV10": 1.99, "HSE06-D3(BJ)": 2.36}, "dipole_e_Å": -2.22}, {"state": "saddle 1", "is": "a saddle", "energy_eV": 0.38, "lengths_Å": {"Ge49–F89": 2.06, "Ge45–H90": 4.3, "F89–H90": 0.99, "Ge49–Ge45": 2.48}, "angles_deg": {"H90–F89–Ge49": 109, "Ge45–Ge49–F89": 137, "F89–H90–Ge45": 79, "Ge49–Ge45–H90": 32}, "stiff_vibrations_per_cm": [2776], "bonded_neighbours_Å": {"Ge45": "Ge39 2.45, Ge37 2.45, Ge49 2.48, Ge28 2.50", "Ge49": "F73 1.73, F85 1.79, F87 1.80, F89 2.06, Ge45 2.48", "F89": "H90 0.99, Ge49 2.06", "H90": "F89 0.99"}, "hirshfeld_charges_e": {"Ge45": 0.01, "Ge49": 0.49, "F89": -0.1, "H90": 0.15}, "gap_eV": {"r²SCAN+rVV10": 1.87, "HSE06-D3(BJ)": 2.25}, "dipole_e_Å": -1.94}, {"state": "intermediate 1", "is": "a minimum", "energy_eV": 0.03, "lengths_Å": {"Ge49–F89": 1.95, "Ge45–H90": 3.85, "F89–H90": 1.08, "Ge49–Ge45": 2.47}, "other_bonds_since_the_reactants": "Ge53–F87 and F82–H90 formed"}, {"state": "intermediate 2", "is": "a minimum", "energy_eV": 0.34, "lengths_Å": {"Ge49–F89": 1.71, "Ge45–H90": 3.69, "F89–H90": 2.75, "Ge49–Ge45": 5.01}, "other_bonds_since_the_reactants": "Ge49–F88 and F82–H90 formed, and Ge49–F86 parted"}, {"state": "saddle 2", "is": "a saddle", "energy_eV": 0.89, "lengths_Å": {"Ge49–F89": 1.69, "Ge45–H90": 1.91, "F89–H90": 4.63, "Ge49–Ge45": 5.08}, "angles_deg": {"H90–F89–Ge49": 48, "Ge45–Ge49–F89": 118, "F89–H90–Ge45": 132, "Ge49–Ge45–H90": 36}, "imaginary_wavenumber_per_cm": 562, "bonded_neighbours_Å": {"Ge45": "H90 1.91, Ge39 2.45, Ge37 2.47, Ge28 2.49", "Ge49": "F73 1.69, F89 1.69, F85 1.69, F87 1.71", "F89": "Ge49 1.69", "H90": "F82 1.13, Ge45 1.91"}, "hirshfeld_charges_e": {"Ge45": -0.02, "Ge49": 0.76, "F89": -0.19, "H90": 0.07}, "gap_eV": {"r²SCAN+rVV10": 1.53, "HSE06-D3(BJ)": 1.91}, "dipole_e_Å": -1.7, "other_bonds_since_the_reactants": "F82–H90 formed, and Ge49–F86 parted"}, {"state": "the path's end", "is": "a minimum", "energy_eV": -0.54, "lengths_Å": {"Ge49–F89": 1.69, "Ge45–H90": 1.52, "F89–H90": 4.59, "Ge49–Ge45": 5.08}, "stiff_vibrations_per_cm": [2176], "bonded_neighbours_Å": {"Ge45": "H90 1.52, Ge39 2.41, Ge37 2.43, Ge28 2.45", "Ge49": "F73 1.69, F89 1.69, F85 1.69, F87 1.71", "F89": "Ge49 1.69", "H90": "Ge45 1.52"}, "hirshfeld_charges_e": {"Ge45": 0.05, "Ge49": 0.75, "F89": -0.19, "H90": -0.05}, "gap_eV": {"r²SCAN+rVV10": 2.04, "HSE06-D3(BJ)": 2.4}, "dipole_e_Å": -1.85, "other_bonds_since_the_reactants": "Ge49–F86 parted"}, {"state": "the surface after the step", "is": "a minimum", "lengths_Å": {"Ge45–H90": 1.52}, "stiff_vibrations_per_cm": [2166], "bonded_neighbours_Å": {"Ge45": "H90 1.52, Ge39 2.42, Ge37 2.43, Ge28 2.45", "H90": "Ge45 1.52"}, "hirshfeld_charges_e": {"Ge45": 0.05, "H90": -0.04}, "gap_eV": {"r²SCAN+rVV10": 2.04, "HSE06-D3(BJ)": 2.41}, "band_edges_from_the_vacuum_eV": {"r²SCAN+rVV10": {"highest_filled": -7.55, "lowest_empty": -5.51}, "HSE06-D3(BJ)": {"highest_filled": -7.82, "lowest_empty": -5.4}}, "dipole_e_Å": -1.93}, {"state": "the leaving gas", "is": "a molecule of GeF₄", "lengths_Å": {"Ge49–F89": 1.69}, "bonded_neighbours_Å": {"Ge49": "F73 1.69, F89 1.69, F85 1.69, F87 1.69", "F89": "Ge49 1.69"}, "hirshfeld_charges_e": {"Ge49": 0.79, "F89": -0.2}, "homo_lumo_gap_eV": {"r²SCAN+rVV10": 8.15, "HSE06-D3(BJ)": 9.75}}]}, "structures": {"about": "Positions in Å of the reacting groups and the atoms that hold them, with the vacuum along +z. The minima and saddles are r²SCAN+rVV10's. The slab is periodic in its plane, so two bonded atoms may be printed a cell apart.", "the path's start": "Ge28 5.99 1.42 11.31; Ge37 3.96 -1.60 13.18; Ge39 8.05 -1.49 13.26; Ge45 5.95 -0.22 13.15; Ge49 5.95 0.28 15.52; F73 4.83 0.97 16.63; F82 8.46 -1.91 16.72; F85 7.57 0.76 15.92; F86 5.61 2.43 14.69; F87 6.00 -1.38 16.10; F89 7.03 -0.27 18.38; H90 7.66 -0.82 17.98", "saddle 1": "Ge28 5.99 1.40 11.35; Ge37 3.96 -1.64 13.33; Ge39 8.03 -1.40 13.23; Ge45 5.92 -0.17 13.29; Ge49 5.88 0.42 15.70; F73 5.11 1.59 16.73; F82 8.19 -1.92 16.70; F85 7.64 0.78 15.72; F86 5.71 2.59 14.56; F87 4.62 -0.83 15.99; F89 6.51 -0.46 17.46; H90 7.28 -1.04 17.27", "saddle 2": "Ge28 6.00 1.38 11.41; Ge37 4.12 -1.43 13.22; Ge39 7.97 -1.42 12.92; Ge45 6.08 0.03 13.51; Ge49 5.73 1.13 18.45; F73 5.59 2.68 19.11; F82 7.25 -1.12 15.97; F85 7.34 0.64 18.31; F86 5.59 2.44 14.69; F87 5.00 1.04 16.91; F89 4.93 0.03 19.46; H90 6.76 -0.41 15.23", "the path's end": "Ge28 6.00 1.40 11.31; Ge37 4.05 -1.49 13.24; Ge39 8.07 -1.50 13.13; Ge45 6.07 -0.15 13.20; Ge49 6.08 0.73 18.21; F73 5.63 2.03 19.19; F82 7.67 -1.60 16.44; F85 7.76 0.72 17.94; F86 5.60 2.51 14.63; F87 5.24 0.83 16.73; F89 5.66 -0.72 18.96; H90 6.20 0.50 14.57"}, "notes_on_the_results": {"doubts": ["By intermediate 2, F82–H90 formed, and Ge49–F86 parted too. The equation doesn't show that, and the energies include it."]}, "run_times": ["search for the lowest product with the learned potential PET-MAD and D3(BJ), 3 runs (86 to 90 atoms): 151 to 323 s each on 16 vCPUs (AMD EPYC).", "relaxations with the learned potential PET-MAD and D3(BJ) (88 atoms): 176 s on 8 vCPUs (AMD EPYC).", "search for the step's paths with the learned potential PET-MAD and D3(BJ) (90 atoms): 2,819 s on 16 vCPUs (AMD EPYC).", "starts for a second search with the learned potential PET-MAD and D3(BJ) (90 atoms): 198 s on 8 vCPUs (Intel Xeon).", "searches for saddles and their ends with a learned potential, and not DFT (90 atoms): 210 s on one shared H100.", "first guesses at the step's saddles with the learned potential PET-MAD and D3(BJ) (90 atoms): 417 s on 16 vCPUs (AMD EPYC).", "relaxations with a learned potential, and not DFT (85 atoms): 18 s on one shared H100.", "checks of the proposed structures with the learned potential PET-MAD and D3(BJ) (90 atoms): 44 s on 8 vCPUs (AMD EPYC).", "single points of a molecule or a capped cluster in HSE06-D3(BJ), ωB97M-V, r²SCAN+rVV10, in a triple-zeta basis, in PySCF, 2 runs (2 to 5 atoms): 10 to 34 s each on 8 vCPUs (AMD EPYC)."]}